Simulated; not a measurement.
{"formula": "AlP", "space_group": "P6_3/mmc", "property": "surface energy and work function", "of": {"face": "(1 0 -1 0)", "termination": "half a plane of Al, with P at 1.04 Å beneath it as cut"}, "method": {"name": "r²SCAN on a slab", "program": "dft", "known_error": "In our r²SCAN tests, work functions were 0.2 eV too low on average and up to 0.7 (37 faces of 16 crystals), and five elements' mean surface energies within 21% of measurement; compounds' are untested."}, "notes": ["The surface stress is rough: in our test on one face of a metal, it went from 0.8 to 1.9 N/m with the mesh and the thickness.", "The cut leaves half of one plane on each side, and a face that ends in a whole plane can have very different values.", "The cut breaks 29.2 Al–P (2.52 Å) and 9.7 Al–Al (2.85 Å) bonds per nm², for the two new faces together.", "The slab is bare and stoichiometric. A learned potential (PET-OMat) chose its cut and starting positions, from which r²SCAN relaxed it, with its middle held. A reconstruction may have been missed, and no other thickness was tried."], "values": {"surface_energy_J_per_m2": 1.09, "work_function_eV": 4.47, "tensile_surface_stress_averaged_over_directions_N_per_m": -2.4, "outer_atoms_move_out_from_slab_middle_A": {"Al": -0.83}}, "structure": {"cell": {"a": 3.598, "c": 5.705}, "sites": [["Al", "2a", 0, 0, 0], ["P", "2c", "1/3", "2/3", 0.25]], "relaxed_in": "r²SCAN", "starting_structure": "a calculated one from the Materials Cloud three-dimensional crystals database, as copied in the data set Massive Atomic Diversity", "slab": {"atoms": 20, "thickness_A": 15.6, "surface_cell": {"a": 3.6, "b": 5.71, "gamma": 90.0}}}, "ground_state": {"method": "r²SCAN", "program": "dft", "energy_above_hull_meV_per_atom": 309, "magnetic_order": "none"}, "notes_on_the_results": {"notes": ["Another cut of this face gives 1.18 J/m².", "The remaining notes are on the crystal's structure and ground state.", "The crystal lies 309 meV per atom above another structure of this formula, a measured one (COD 9008831) in space group F-43m."]}, "run_times": {"this_property": ["The learned potential PET-OMat, first guess at the structure, which DFT may not use (4 atoms): 9 s on 4 vCPUs (AMD EPYC).", "The learned potential PET-OMat, screening and relaxations of candidate slabs, 3 runs (at most 112 atoms): from 24 s (1 face) to 2.9 min (13 faces) on 16 vCPUs, summing to 4.0 min.", "r²SCAN relaxation in a fixed cell (28 atoms, 42 k-points, cell with vacuum, 5 steps): 4 s on one H100 GPU.", "r²SCAN relaxation in a fixed cell (24 atoms, 66 k-points, cell with vacuum, 5 steps): 21 s on 16 vCPUs (AMD EPYC).", "r²SCAN single point, 2 runs: 15 s (4 atoms, 3,330 k-points) and 52 s (28 atoms, 90 k-points, cell with vacuum) on 4 vCPUs (AMD EPYC).", "r²SCAN single point, 2 runs: 5 s (8 atoms, 1,728 k-points) and 28 s (24 atoms, 144 k-points, cell with vacuum) on 16 vCPUs (AMD EPYC).", "r²SCAN relaxation in a fixed cell, 2 runs (20 atoms, 77 k-points, cell with vacuum): 13 s (5 steps) and 25 s (9 steps) on 16 vCPUs (AMD EPYC).", "r²SCAN single point, 2 runs (20 atoms, 160 k-points, cell with vacuum): 16 to 22 s each on 16 vCPUs (AMD EPYC).", "r²SCAN single point (4 atoms, 3,360 k-points): 26 s on 4 vCPUs (AMD EPYC).", "Together these used 1.7 vCPU-hours and 4 s of an H100.", "These runs were for 4 cuts of its faces together."]}}